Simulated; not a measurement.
{"formula": "SrPo", "space_group": "Fm-3m", "property": "spin–orbit splittings at the band edges", "method": {"name": "r²SCAN with spin–orbit coupling", "program": "dft", "known_error": "In our tests on 11 semiconductors with no atom heavier than tellurium, r²SCAN's split-off energies were typically 5% under the measured ones (in Carrier and Wei, arXiv:cond-mat/0403409), while its gaps are usually too narrow, and its spin splittings have had only one test against measurement (Sakano et al., arXiv:1205.3005)."}, "notes": ["The bands, and so the gap, were made self-consistent with spin–orbit coupling, with no atom moved.", "The crystal has an inversion, which with time reversal keeps every level twofold, so no band's spins are split.", "The remaining notes are on the crystal's structure and ground state.", "Rough estimates, from structures that learned potentials relaxed, put some other structures of this formula higher, and DFT didn't calculate them.", "Nearly all the compounds of Po from which the hull is built are copies of like elements' compounds, so a missing competing phase is likelier than usual.", "Without spin–orbit coupling, the gap in r²SCAN+rVV10 of a compound of Pb, Bi or Po can be far wider than the real one, as it is in PbTe and Bi₂Te₃.", "With spin–orbit coupling a gap in r²SCAN+rVV10 is usually too narrow, so it needn't be nearer the real one than the gap without."], "values": {"r²SCAN_gap_without_the_coupling_eV": 1.96, "r²SCAN_gap_with_the_coupling_eV": 1.2, "valence_top_at": "Γ", "conduction_bottom_at": "X", "valence_split_off_energy_eV": 2.62, "valence_spin_splitting_meV": 0, "valence_spin_splitting_coefficient_α_eV_Å": 0, "conduction_spin_splitting_meV": 0, "conduction_spin_splitting_coefficient_α_eV_Å": 0}, "structure": {"cell": {"a": 6.811}, "sites": [["Sr", "4a", 0, 0, 0], ["Po", "4b", 0.5, 0.5, 0.5]], "relaxed_in": "r²SCAN+rVV10", "starting_structure": "a measured one from the Crystallography Open Database"}, "ground_state": {"method": "r²SCAN+rVV10", "program": "dft", "energy_above_hull_meV_per_atom": 0, "magnetic_order": "none"}, "notes_on_the_results": {"notes": ["Without the coupling, the valence edge at Γ is a threefold level. With it, the edge there is fourfold, counting spins, and a twofold level lies 2.62 eV lower, which is the split-off energy.", "Without the coupling, the conduction edge isn't a threefold level that lies clear of the other bands, so it gets no split-off energy."]}, "run_times": {"this_property": ["r²SCAN single point, 2 runs (2 atoms): 1 s (5×5×5 k-mesh) and 2 s (8×8×8 k-mesh) on 4 vCPUs (AMD EPYC).", "r²SCAN single point with band energies, 3 runs (2 atoms, 5×5×5 k-mesh): from 1 s (bands at 6 k-points) to 2 s (bands at 12 k-points) on 4 vCPUs (AMD EPYC), summing to 5 s.", "r²SCAN+SOC single point with band energies (2 atoms, 5×5×5 k-mesh, with a search for the band edges over many further k-points): 12 s on 4 vCPUs (AMD EPYC).", "Together these used 80 vCPU-seconds."]}}